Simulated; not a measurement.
{"title": "Selective deposition: binding and first reactions of MoO₂Cl₂ [dichlorodioxomolybdenum] on bare amorphous HfO₂", "notation": "A star marks what is bound to the surface.", "series": [{"series": "Selective deposition: MoO₂Cl₂ [dichlorodioxomolybdenum] on each surface", "what_changes": "the surface"}, {"series": "Selective deposition: each precursor on bare amorphous HfO₂", "what_changes": "the precursor"}], "method": {"slab": "The slab was cut from a glass that the learned potential PET-MAD-S 1.6 quenched from the melt, and that r²SCAN+rVV10 relaxed to zero stress. Its lower part is held, and carries three split water molecules. That potential placed the water, and annealed the slab, and r²SCAN+rVV10 then chose among several forms. For this record DFT relaxed all but the 49 held atoms of the slab's 93 (Hf₂₈H₆O₅₉), in a periodic cell of 11.05 by 10.82 Å at 92° (1.19 nm²) that is 30 Å high.", "dft": "Plane-wave PAW DFT, with a cutoff of 540 eV (around which the plane waves fade out), the Γ point alone, Gaussian smearing of 0.01 eV and a dipole correction. Each gas is one molecule in a box, at the same cutoff. Structures were converged on r²SCAN+rVV10's own forces, to 0.03 eV/Å unless a doubt says otherwise, by our optimiser, in which a learned potential only chooses the next point. Each energy is then a single point with a search for lower electronic states, magnetic ones included. The values in HSE06-D3(BJ), optB88-vdW, rev-vdW-DF2 and ωB97M-V are such single points on r²SCAN+rVV10's structures, and not those methods' own minima or saddles.", "search_for_poses": "Poses of the whole molecule were proposed by the learned potential PET-MAD-S 1.6.0 and another learned potential, from 208 starts and by brief heating. DFT relaxed 6 of the lowest. The bound state is the lowest that stayed whole, of those and of the reactions' own starts, and a lower one may exist.", "search_for_reactions": "The sorts of reaction were chosen by rule, from the molecule's groups and the face's sites. Each was searched with the potential PET-MAD (PET-MAD-S 1.6, learned from r²SCAN without spin), with D3(BJ) added, from many docked starts at a few sites of each kind and from the lowest poses, by climbing from half-made bonds and by driving them. A second search with a learned potential proposed further paths. DFT followed the likeliest paths of the likeliest sorts, going by their tops and by how firmly their products are held. A product is its own path's, and a lower one may lie at another site. No barrier was searched for between the gas, the bound state and a path's own start. A lower path, or another reaction altogether, may exist.", "warnings": "The optimiser's points go through the program's interface for dynamics, which can warn of a trajectory's energy whenever the search jumps to an unrelated structure. A real change of electronic state at a given structure shows against its single point, and is then listed as a doubt.", "states": "All of these are r²SCAN+rVV10's, unless a key names another method. An atom's number is its place in the cell, and a bonded neighbour is any atom within about 1.3 times the sum of the covalent radii, which at a saddle can be a mere contact. Energies count from the surface before the step, with any arriving gas far away. An imaginary wavenumber is from DFT's curvature along a direction that the optimiser's model gave, so its size is a lower limit. A slab's gap and edges are those of the whole thin slab at its k-points, surface states and underside included, so they aren't the material's own. Where a molecule has no bound empty level, its LUMO is a state of its box. The dipole is the whole cell's, and is positive where its positive end is on top. Positions are those of the molecule and the atoms that hold it, with the vacuum along +z."}, "known_errors": ["This method's transition states missed our check against measurements: r²SCAN+rVV10 put 18 of 19, mostly of small molecules on silicon and metals, lower against the gas than experiments do, and was off by 0.38 eV on average (76% of their mean size, or 3.7 decades in a rate at 250 °C), and rev-vdW-DF2 by 0.30 eV (59%). A second check judged r²SCAN+rVV10's mean errors by pass marks that we fixed beforehand. Its measurements are mostly of small molecules, and its desorptions mostly of weakly bound ones, near 200 K. The 55 free-energy barriers to desorption from metals were 22% off, mostly too high, which passes, but is no better than guessing one value for all (rev-vdW-DF2 was 30% off, mostly too low, and misses). Without Au and Ag r²SCAN+rVV10's error is 32%, which would miss. The 31 on bare oxides and graphite were 18% off, which passes (rev-vdW-DF2 was 29% off, and misses). The 20 prefactors of desorption were 1.5 decades off, mostly too high, which only just passes, but is no better than guessing one value for all. The 16 free-energy barriers to a first reaction on metals were 26% off, mostly too low, which misses (rev-vdW-DF2 was 26% off, mostly too low, and misses). The 14 free-energy barriers to a layer's decomposition on metals were 51% off, mostly too high, which misses, and is no better than guessing one value for all (rev-vdW-DF2 was 50% off, and misses). The worst was four times too high, in a perfect layer that left its fragments no free site, and 3 more layers gave no value. The 10 chances that a precursor reacts at a collision were 4.2 decades off, too high in 8, which misses, and is no better than guessing one value for all (rev-vdW-DF2 was 4.0 decades off, too high in 8, and misses). About half of those references are our estimates from the dose that saturates a face, whereas the calculation is for its best site. The 12 chances that H₂ or CH₄ reacts at a collision with a metal were 1.6 decades off, too high in 12, which passes (rev-vdW-DF2 was 1.0 decades off, too high in 10, and passes). The 43 full layers' densities were 27% off, which misses. On metals the outcome was right for 42 of 43 molecules that react on heating, and 18 of 27 that leave whole, which misses. Another 5 of its slowest cases hadn't ended. No rate was checked for a precursor of Mo, Ru or Hf, on a native oxide, or for any precursor on a layer.", "In r²SCAN+rVV10, 39 bound states moved by 0.02 eV on average (1% of the binding), and by 0.2 eV at most. The tops of 34 fastest reactions moved by 0.11 eV (11% of the barrier): four were lower by 0.1 to 0.5 eV, and three were higher, the worst by 0.8 and 1.2 eV. Once a slower reaction's top fell by 0.5 eV, which made it the fastest. Both searches share their potentials and their rules for sites, so they can miss the same path.", "Outside the rates, energies are electronic ones, extrapolated to no smearing, with no zero-point, thermal or entropy terms and no spin–orbit coupling. They hold for this slab and coverage, and the slab's size wasn't varied for this case.", "The face is one ideal slab, without steps, defects or impurities other than any that its description names, and it carries one such molecule in each cell.", "These are calculated steps on ideal slabs, and no forecast of whether or where a film grows, even where the methods agree. A rule that we built on such steps called 22 of 50 published cases of selective deposition rightly (44%), where always saying “no selectivity” gets 25."], "doubts": ["This is one patch of 1.2 nm² of one glass, whose sites differ from each other and from other patches'."], "binding": {"value": {"quantity": "adsorption energy, which is negative where it binds. With its sign turned it's the barrier to desorption, if none lies in the way of adsorption", "eV": {"r²SCAN+rVV10": -3.08, "HSE06-D3(BJ)": -3.23, "optB88-vdW": -2.8, "rev-vdW-DF2": -2.62, "ωB97M-V": -3.08}, "agreement": "The slab's 5 methods with dispersion agree on the sign, and span 0.61 eV, or 20% of r²SCAN+rVV10's value."}, "relaxed_poses_above_the_lowest_in_r²SCAN+rVV10_eV": "0.00, 0.03, 0.18, 0.18, 0.54, 0.61. These are the relaxations' own energies, before any search for a lower magnetic state.", "held_by": "1 bond between its Mo and the face's O, 1 bond between its O and the face's Hf and 1 bond between its Cl and the face's Hf", "shortest_distances_Å": {"its Mo to the face's O": 1.87, "its O to the face's Hf": 2.09, "its Cl to the face's Hf": 2.61}, "its_most_stretched_bond": "Mo–Cl, by 15%", "states": {"the surface alone": {"bonded_neighbours_Å": {"O82": "Hf64 1.97, Hf74 2.01", "Hf84": "O68 2.01, O83 2.01, O54 2.02, O81 2.06, O78 2.22"}, "bader_charges_e": {"O82": -1.26, "Hf84": 2.67}, "gap_eV": {"r²SCAN+rVV10": 4.29, "HSE06-D3(BJ)": 5.35}, "band_edges_from_the_vacuum_eV": {"r²SCAN+rVV10": {"highest_filled": -7.09, "lowest_empty": -2.8}, "HSE06-D3(BJ)": {"highest_filled": -7.79, "lowest_empty": -2.43}}, "dipole_e_Å": -0.37}, "the free molecule": {"bonded_neighbours_Å": {"Mo94": "O96 1.68, O95 1.68, Cl98 2.25, Cl97 2.25", "O95": "Mo94 1.68"}, "bader_charges_e": {"Mo94": 2.46, "O95": -0.75}, "homo_lumo_gap_eV": {"r²SCAN+rVV10": 4.18, "HSE06-D3(BJ)": 5.28}}, "the bound molecule": {"bonded_neighbours_Å": {"O82": "Mo94 1.87, Hf64 2.16, Hf74 2.29", "Hf84": "O68 2.03, O81 2.04, O95 2.09, O83 2.14, O54 2.18, O78 2.19", "Mo94": "O96 1.66, O95 1.79, O82 1.87, Cl98 2.27, Cl97 2.60", "O95": "Mo94 1.79, Hf84 2.09"}, "bader_charges_e": {"O82": -1.2, "Hf84": 2.73, "Mo94": 2.63, "O95": -1.04, "sum over the atoms from the gas": -0.23}, "gap_eV": {"r²SCAN+rVV10": 2.44, "HSE06-D3(BJ)": 3.48}, "dipole_e_Å": -0.7}}, "vibrations": {"method": "r²SCAN+rVV10, harmonic, with imaginary wavenumbers written as negative", "moving_atoms": "Cl2MoO3", "zero_point_energy_less_the_reactants_eV": 0.03, "wavenumbers_per_cm": [1039, 841, 704, 446, 428, 391, 332, 303, 247, 231, 207, 167, 148, 129, 96, 85, 76, 22]}, "positions_Å": "O54 0.48 6.84 13.94; Hf64 2.28 10.11 14.73; O68 3.05 8.11 14.24; Hf74 4.71 11.92 16.41; O78 0.94 4.99 15.85; O81 3.40 5.27 15.34; O82 3.22 10.20 16.67; O83 0.99 8.63 15.81; Hf84 2.07 6.82 15.45; Mo94 3.41 9.01 18.11; O95 2.98 7.55 17.18; O96 2.19 9.14 19.24; Cl97 4.40 11.27 18.92; Cl98 5.29 8.17 19.04"}, "reactions": [{"sort": "scission of its Mo–Cl bond", "equation": "MoO₂Cl₂ → MoO₂Cl* + Cl*", "reacting_bonds": {"where_the_path's_search_began": "with the molecule's Mo brought to an O atom bonded to two Hf, and its Cl to a Hf atom bonded to five O", "bonds_to_form": ["Mo94–O82", "Cl97–Hf84"], "bonds_to_break": ["Mo94–Cl97"]}, "outcome": "No barrier was found along this path. DFT followed it downhill to the reacted state. It starts 0.28 eV below the reactants apart, with the gas's nearest atom 3.7 Å from one of the surface's. That took a rough scan of the bonds' lengths out of a shallow minimum, which rose by no more than 0.04 eV.", "values": [{"quantity": "reaction energy with all the products on the surface, from the reactants apart", "eV": {"r²SCAN+rVV10": -2.87, "HSE06-D3(BJ)": -3.0, "optB88-vdW": -2.56, "rev-vdW-DF2": -2.39, "ωB97M-V": -2.92}, "agreement": "The slab's 5 methods with dispersion agree on the sign, and span 0.61 eV, or 21% of r²SCAN+rVV10's value."}], "states": [{"state": "the path's start", "is": "no minimum, but the point from which DFT's free relaxation began, as the potential's search placed it", "energy_eV": -0.28, "lengths_Å": {"Mo94–O82": 4.01, "Cl97–Hf84": 3.99, "Mo94–Cl97": 2.26}}, {"state": "the path's end", "is": "a minimum", "energy_eV": -2.87, "lengths_Å": {"Mo94–O82": 1.8, "Cl97–Hf84": 2.43, "Mo94–Cl97": 3.24}, "bonded_neighbours_Å": {"O82": "Mo94 1.80, Hf64 2.14, Hf74 2.57", "Hf84": "O81 2.04, O68 2.06, O83 2.12, O78 2.14, O54 2.18, Cl97 2.43", "Mo94": "O95 1.67, O96 1.75, O82 1.80, Cl98 2.26", "Cl97": "Hf84 2.43"}, "bader_charges_e": {"O82": -1.14, "Hf84": 2.68, "Mo94": 2.6, "Cl97": -0.69, "sum over the atoms from the gas": -0.29}, "gap_eV": {"r²SCAN+rVV10": 2.99, "HSE06-D3(BJ)": 4.04}, "dipole_e_Å": -0.66, "other_bonds_since_the_reactants": "Hf24–O81, O72–Hf79 and Hf74–O96 formed, and Hf74–O82 parted"}], "positions_Å": {"the path's end": "O54 0.49 6.83 13.93; Hf64 2.28 10.07 14.71; O68 3.06 8.14 14.23; Hf74 4.61 12.24 16.16; O78 1.04 4.97 15.83; O81 3.44 5.40 14.90; O82 3.18 10.16 16.66; O83 1.01 8.62 15.79; Hf84 2.06 6.81 15.44; Mo94 3.77 10.15 18.36; O95 2.53 10.06 19.48; O96 4.34 11.81 18.33; Cl97 3.03 7.07 17.65; Cl98 5.53 8.90 19.03"}}], "rates": {"about": "Rates are by transition-state theory, from each named method's energies on r²SCAN+rVV10's structures, with a value for each temperature. The spread is the range of the methods' logarithms. rev-vdW-DF2 and optB88-vdW are close kin, so their agreement shows little. Gases are ideal, with their translation, rigid rotation, symmetry number and spin. Calculated vibrations are r²SCAN+rVV10's harmonic ones, of the whole molecule and of the surface's light atoms that it engages. A small imaginary one counts as real, and any under 50 cm⁻¹ is raised to that. Every site is taken to cover 0.2 nm², to match the calculated one, to ignore its neighbours and to trap each molecule that strikes it while it's empty. Desorption follows from that by detailed balance. “At once” marks a constant over kT/h, about 10¹³ s⁻¹, where this theory fails and no spread is given. A reaction's rate is how fast an unreacted site is converted for good, if that were its only reaction. A product can fall back until its by-product leaves, or until a further step uses it up, which is assumed to take a second. Only the time that a site spends unreacted is counted, so a rate can exceed that step's. The rate includes the wait for a molecule, so it can't exceed the collisions, and methods that all reach that limit may still differ on the barrier. Tunnelling, other conformers and a weakly bound molecule's free gliding are left out, so the spread isn't the whole error. These are single steps on an ideal face, and not rates of growth.", "celsius": [150, 250, 350, 450], "gas_pressure_Pa": 10, "log10_collisions_with_a_site_per_second": [4.3, 4.2, 4.2, 4.1], "the_whole_molecule": {"vibrations": "calculated", "entropy_of_adsorption_J_per_mol_K_at_250_C_and_1_bar": -192, "desorption": {"log10_prefactor_per_second_at_250_C": 18.0, "arrhenius_activation_energy_eV_at_250_C": {"r²SCAN+rVV10": 2.97, "rev-vdW-DF2": 2.52, "optB88-vdW": 2.69, "HSE06-D3(BJ)": 3.12, "ωB97M-V": 2.97}, "log10_rate_constant_per_second": {"r²SCAN+rVV10": [-17.4, -10.6, -6.0, -2.8], "rev-vdW-DF2": [-12.0, -6.2, -2.4, 0.4], "optB88-vdW": [-14.1, -7.9, -3.8, -0.8], "HSE06-D3(BJ)": [-19.1, -12.0, -7.2, -3.8], "ωB97M-V": [-17.4, -10.6, -6.0, -2.8], "spread": [7.1, 5.8, 4.8, 4.2]}}, "log10_share_of_sites_taken_if_it_did_not_react": {"r²SCAN+rVV10": [0.0, 0.0, 0.0, 0.0], "rev-vdW-DF2": [0.0, 0.0, 0.0, 0.0], "optB88-vdW": [0.0, 0.0, 0.0, 0.0], "HSE06-D3(BJ)": [0.0, 0.0, 0.0, 0.0], "ωB97M-V": [0.0, 0.0, 0.0, 0.0], "spread": [0.0, 0.0, 0.0, 0.0]}}, "reactions": [{"equation": "MoO₂Cl₂ → MoO₂Cl* + Cl*", "note": "No barrier was found on the path to its product. By r²SCAN+rVV10 at 150 °C its product mostly falls back, so its rate rests on the assumed further step, and would be higher if that is quicker.", "vibrations": "calculated", "log10_rate_of_first_reaching_its_product_per_site_per_second": {"r²SCAN+rVV10": [4.3, 4.2, 4.2, 4.1], "rev-vdW-DF2": [4.3, 4.2, 4.2, 4.1], "optB88-vdW": [4.3, 4.2, 4.2, 4.1], "HSE06-D3(BJ)": [4.3, 4.2, 4.2, 4.1], "ωB97M-V": [4.3, 4.2, 4.2, 4.1], "spread": [0.0, 0.0, 0.0, 0.0]}, "log10_rate_per_site_per_second": {"r²SCAN+rVV10": [-1.9, -1.4, -1.1, -0.8], "rev-vdW-DF2": [-2.1, -1.6, -1.2, -1.0], "optB88-vdW": [-2.2, -1.7, -1.3, -1.0], "HSE06-D3(BJ)": [-2.1, -1.6, -1.2, -0.9], "ωB97M-V": [-1.3, -0.9, -0.7, -0.5], "spread": [0.9, 0.8, 0.6, 0.5]}}]}, "run_times": ["placing of the adsorbate's starts, by geometry alone: 2 s on 4 vCPUs (Intel Xeon).", "relaxations with a learned potential, and not DFT, 2 runs (98 atoms): 1 to 30 s each on one shared H100.", "anneals by molecular dynamics, and relaxations with a learned potential, and not DFT, 3 runs (98 atoms): 40 to 74 s each on one shared H100.", "search for poses with the learned potential PET-MAD-S 1.6.0 and D3 (98 atoms): 1,158 s on 16 vCPUs (AMD EPYC).", "r²SCAN+rVV10 relaxation, with the learned potential PET-MAD choosing the steps, 11 runs (93 to 98 atoms): 51 to 149 s each on 16 vCPUs (AMD EPYC, Intel Xeon).", "r²SCAN+rVV10 single point, with a search for lower electronic states, 11 runs (93 to 98 atoms): 102 to 252 s each on 16 vCPUs (AMD EPYC, Intel Xeon).", "r²SCAN+rVV10 relaxation of a molecule in the DFT code, with the learned potential PET-MAD choosing the steps (5 atoms): 22 s on 8 vCPUs (AMD EPYC).", "r²SCAN+rVV10 single point of a molecule in the DFT code, with a search for lower electronic states (5 atoms): 33 s on 8 vCPUs (AMD EPYC).", "search for the step's paths with the learned potential PET-MAD and D3(BJ) (98 atoms): 4,922 s on 16 vCPUs (AMD EPYC).", "first guesses at the step's saddles with the learned potential PET-MAD and D3(BJ) (98 atoms): 544 s on 16 vCPUs (AMD EPYC).", "searches for saddles and their ends with a learned potential, and not DFT, 3 runs (98 atoms): 45 to 155 s each on one shared H100.", "turning groups about their bonds, with no energies: 2 s on 4 vCPUs (Intel Xeon).", "checks of the proposed structures with the learned potential PET-MAD and D3(BJ) (98 atoms): 286 s on 8 vCPUs (Intel Xeon).", "r²SCAN+rVV10 search for saddles and their ends in the DFT code, with the learned potential PET-MAD choosing the steps, 2 runs (98 atoms): 270 to 930 s each on 32 vCPUs (AMD EPYC, Intel Xeon).", "rev-vdW-DF2 single point of a molecule in the DFT code, with a search for lower electronic states (5 atoms): 16 s on 8 vCPUs (AMD EPYC).", "optB88-vdW single point of a molecule in the DFT code, with a search for lower electronic states (5 atoms): 15 s on 8 vCPUs (AMD EPYC).", "HSE06-D3(BJ) single point of a molecule in the DFT code, with a search for lower electronic states (5 atoms): 23 s on 8 vCPUs (AMD EPYC).", "ωB97M-V single point of a molecule in the DFT code, with a search for lower electronic states (5 atoms): 38 s on 8 vCPUs (AMD EPYC).", "rev-vdW-DF2 single point, with a search for lower electronic states, 3 runs (93 to 98 atoms): 57 to 117 s each on 16 vCPUs (AMD EPYC, Intel Xeon).", "optB88-vdW single point, with a search for lower electronic states, 3 runs (93 to 98 atoms): 60 to 199 s each on 16 vCPUs (AMD EPYC, Intel Xeon).", "HSE06-D3(BJ) single point, with a search for lower electronic states, 3 runs (93 to 98 atoms): 490 to 552 s each on 16 vCPUs (AMD EPYC).", "ωB97M-V single point, with a search for lower electronic states, 3 runs (93 to 98 atoms): 1,584 to 2,819 s each on 16 vCPUs (AMD EPYC, Intel Xeon).", "rev-vdW-DF2 single points on 3 structures in the DFT code, with a search for lower electronic states (98 atoms): 217 s on 16 vCPUs (Intel Xeon).", "optB88-vdW single points on 3 structures in the DFT code, with a search for lower electronic states (98 atoms): 153 s on 16 vCPUs (AMD EPYC).", "HSE06-D3(BJ) single points on 3 structures in the DFT code, with a search for lower electronic states (98 atoms): 1,983 s on 16 vCPUs (AMD EPYC).", "ωB97M-V single points on 3 structures in the DFT code, with a search for lower electronic states (98 atoms): 4,945 s on 16 vCPUs (AMD EPYC).", "r²SCAN+rVV10 force constants by finite differences in the DFT code, 3 runs (93 to 98 atoms): 256 to 397 s each on 16 vCPUs (AMD EPYC, Intel Xeon).", "r²SCAN+rVV10 force constants by finite differences in the DFT code (5 atoms): 143 s on 8 vCPUs (AMD EPYC)."]}